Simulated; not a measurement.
{"formula": "Mg6ZnSn", "space_group": "Amm2", "property": "optical response and colour of a metal", "method": {"name": "r²SCAN", "program": "dft", "known_error": "In our tests on 21 metals, its reflectance near 633 nm missed the measured one by 4 percentage points in the median, but by 19 to 28 in copper, TiN and AuAl₂, and in an earlier test by 38 in VN."}, "notes": ["The spectrum is that of independent particles, without local fields or spin–orbit coupling. The free electrons' damping isn't calculated, but taken as 0.1 eV. The transitions between bands are smeared by 0.1 eV, and their lifetimes, which would smooth peaks and dips, are left out.", "A reflectance is a flat surface's at normal incidence, and the colour is that of its mirror reflection in daylight. They and ε are means over polarisations. The film is free-standing and has that mean ε, and the sunlight is AM1.5G. The sphere is far smaller than the wavelength, and a value for a range is a mean over photon energy.", "The lowest plasmon is taken as the first energy at which ε₁ rises through zero with an ε₂ under 2, or under 5 if that zero is sharp. The strongest peak of energy loss can lie far higher. Over 8 eV ε₁ often grazes zero, so the plasmon can be many eV wide, and another zero could have counted. Its energy hasn't been tested against measurement."], "caution": "The crystal's structure or ground state is in some doubt; see the notes after the results.", "structure": {"cell": {"a": 4.97, "b": 6.511, "c": 10.564}, "sites": [["Mg", "2a", 0, 0, 0], ["Mg", "2a", 0, 0, 0.4994], ["Mg", "4d", 0, 0.2376, 0.2465], ["Mg", "4e", 0.5, 0.2495, 0.4219], ["Zn", "2b", 0.5, 0, 0.167], ["Sn", "2b", 0.5, 0, 0.6731]], "relaxed_in": "r²SCAN", "starting_structure": "a calculated one from the Alexandria database"}, "values": {"unscreened_plasma_energy_of_free_electrons_eV": 6.03, "least_unscreened_plasma_energy_over_polarisations_eV": 5.92, "polarisation_of_plasmon_and_onset": "none, as they are those of the mean ε", "lowest_plasmon_eV": 11.84, "interband_onset_eV": null, "reflectance_percent": {"450 nm": 85, "550 nm": 85, "633 nm": 85, "650 nm": 85}, "permittivity_at_633_nm": {"ε1": -34, "ε2": 20}, "interband_ε2": {"0.5 eV": 136, "0.75 eV": 103, "1 eV": 78, "1.25 eV": 63, "1.5 eV": 41, "2 eV": 18, "3 eV": 5.6, "5 eV": 1.0}, "plasmonic_quality_−ε1/ε2_at_633_nm": 1.7, "colour_CIELAB": {"L*": 94, "a*": 0, "b*": 0, "C*": 0}, "sunlight_absorbed_by_an_opaque_piece_percent": 16, "daylight_through_a_10_nm_film_percent": 16, "width_of_hyperbolic_range_eV": 0.0, "absorption_of_a_small_sphere_in_water_um2_per_um3": {"400 to 700 nm": 6.0, "700 to 1350 nm": 1.6}, "mean_interband_ε2_from_800_to_2500_nm": 80}, "ground_state": {"method": "r²SCAN", "program": "dft", "energy_above_hull_meV_per_atom": 106, "magnetic_order": "none"}, "notes_on_the_results": {"notes": ["The free electrons' plasma energy is 6.03 eV (6.0 along a, 6.2 along b and 5.9 along c). With the transitions between bands, the lowest plasmon lies at 11.84 eV, where the mean ε₁ rises through zero and ε₂, with the free electrons' part, is 0.14.", "The mean ε₂ of the transitions between bands is already over 1 at 0.3 eV, the lowest energy that is looked at, so no onset is given. A clear window, in which it stays under 1 just above the plasmon, is looked for only where the plasmon lies under 5 eV.", "At 633 nm, depending on the polarisation, it reflects 86% along a, 84% along b and 85% along c, a contrast of 2 points.", "The absorption of a small sphere of it in water has no strong, clear peak between 0.5 and 5 eV, but rises to 155 μm² per μm³ by 5 eV. The sphere's plasmon needs ε₁ near −3.5 and a small ε₂.", "The remaining notes are on the crystal's structure and ground state.", "Another structure of this formula, one from Alexandria in space group P4/mmm, lies 48 meV per atom below the crystal."]}, "run_times": {"this_property": ["r²SCAN single point with independent-particle optics (8 atoms, 360 k-points, 180-point k-mesh for the optics, 97 bands, k·p interpolation between the k-points): 81 s on 4 vCPUs (Intel Xeon)."]}}